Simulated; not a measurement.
{"formula": "Li2Cu2IrO6", "space_group": "C2/m", "property": "magnetic ordering temperature, exchange couplings and magnons", "method": {"name": "r²SCAN linear response, with a classical Monte Carlo", "program": "The DFT code and UppASD 6.0.2"}, "notes": ["The spins are turned slightly, with all the electrons free to relax, and the energy is mapped on E = −Σ J e·e over pairs of unit vectors, so a positive J favours parallel spins.", "The magnons are from linear spin-wave theory without anisotropy.", "The response leaves out the U with which the crystal was relaxed.", "The Curie–Weiss temperature is much rougher than an ordering temperature, and can have the wrong sign where couplings compete.", "A coupling's neighbours are the number of such pairs that an atom of its first site has, on average.", "An element's sites are numbered as they come in the structure.", "The values leave out spin–orbit coupling.", "The remaining notes are on the crystal's structure and ground state.", "With spin–orbit coupling a gap in r²SCAN+U is usually too narrow, so it needn't be nearer the real one than the gap without.", "The magnetic orders were compared without spin–orbit coupling, which is strong on Ir, and can change which is lowest.", "r²SCAN+U can choose the wrong magnetic order, or give one to a crystal that really has none.", "Where Cu is beyond divalent, the gap and the moments can be false: r²SCAN with a U gave both to LaCuO₃, whose films are paramagnetic metals (Wang et al., arXiv:2504.07369, 2025)."], "caution": "Some of these results are doubtful; see the notes after them.", "structure": {"cell": {"a": 5.607, "b": 8.53, "c": 5.304, "beta": 116.37}, "sites": [["Li", "4g", 0, 0.1816, 0], ["Cu", "4h", 0, 0.3382, 0.5], ["Ir", "2c", 0, 0, 0.5], ["O", "4i", 0.2298, 0, 0.3055], ["O", "8j", 0.2085, 0.1665, 0.7404]], "relaxed_in": "r²SCAN+U (U = 3 eV on Cu)", "starting_structure": "a calculated one, made by putting other elements into a structure from the Materials Project or the Crystallography Open Database and relaxing it with the learned potential PET-OMat"}, "values": {"neel_temperature_K": 244, "mean_field_temperature_K": 519, "curie_weiss_temperature_K": -43, "model_keeps_the_order": true, "magnon_bandwidth_meV": 252, "fastest_magnon_speed_km_per_s": 37, "slowest_magnon_speed_km_per_s": 5.5, "mean_spins_with_what_they_induce_μB": {"Cu": 0.98, "Ir": 2.37}, "chief_couplings": [{"pair": "Cu–Cu", "distance_Å": 2.76, "neighbours": 1, "spins": "parallel", "J_meV": 4.2}, {"pair": "Cu–Cu", "distance_Å": 3.18, "neighbours": 2, "spins": "opposed", "J_meV": 3.0}, {"pair": "Cu–Cu", "distance_Å": 5.76, "neighbours": 1, "spins": "parallel", "J_meV": -2.9}, {"pair": "Cu–Cu", "distance_Å": 5.76, "neighbours": 2, "spins": "opposed", "J_meV": -0.2}, {"pair": "Cu–Cu", "distance_Å": 6.25, "neighbours": 2, "spins": "parallel", "J_meV": 2.0}, {"pair": "Cu–Ir", "distance_Å": 2.88, "neighbours": 1, "spins": "parallel", "J_meV": 48.9}, {"pair": "Cu–Ir", "distance_Å": 3.12, "neighbours": 2, "spins": "opposed", "J_meV": -9.9}, {"pair": "Ir–Ir", "distance_Å": 5.1, "neighbours": 4, "spins": "opposed", "J_meV": -16.0}]}, "ground_state": {"method": "r²SCAN+U", "program": "dft", "energy_above_hull_meV_per_atom": 45, "magnetic_order": "antiferromagnetic"}, "notes_on_the_results": {"notes": ["In this calculation it is an insulator. The moment on O2 (0.32 μB) counts as induced, and not as a spin. Induced moments are by Hirshfeld's partitioning.", "All of one atom's couplings add up to: Cu +65.5, Ir +203 meV. In such a sum each counts as positive where it favours this order. The model fades them out between 7 and 14 Å, and each sum is of the faded ones, though the chief couplings are given whole. In the model, parallel spins lie 44 meV per spin above this order, with the structure held.", "In the model this order is stable against every small turn, so no spiral, canting or other order lies lower.", "In one direction its order has next to no stiffness, since its layers or chains are hardly coupled or since couplings cancel, and a lone layer or chain of such spins never quite orders. So the Monte Carlo's figure is only an estimate: the temperature at which the order spreads across the finite sample that was simulated, or across one of its layers. Whether and where the real crystal orders would depend on its anisotropy and on quantum fluctuations, which are left out.", "The response is on a k-mesh of 128 points, with a smearing of 0.05 eV.", "Moments on 4d and 5d elements, here Ir, often shrink when they're turned far, which this model leaves out.", "With the same couplings, quantum spins that all had one S would have mean-field and Curie–Weiss temperatures (S + 1)/S times as large as these classical ones. But the model's moments differ in size, and if the real spins do too, no such factor holds.", "On Cu, r²SCAN's magnons are probably too high, as Sr₂CuO₂Cl₂'s are by nearly half.", "The remaining notes are on the crystal's structure and ground state.", "The crystal has moments on Ir, which has no U, and in our tests on such compounds the gap in r²SCAN+U was typically a third of HSE06's."]}, "run_times": {"this_property": ["r²SCAN single point (22 atoms, 75 k-points, spin-polarised, light settings): 28 s on 16 vCPUs (Intel Xeon).", "r²SCAN single point with exchange couplings (22 atoms, 128 k-points, spin-polarised): 2.6 min on 16 vCPUs (Intel Xeon).", "UppASD, classical Heisenberg Monte Carlo temperature scan with the model's ground state and spin waves (6 spins and 870 couplings per cell, supercells of some thousands of spins): 3.1 min on 2 vCPUs (AMD EPYC).", "Together these used 55 vCPU-minutes."]}}